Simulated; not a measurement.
{"formula": "KLi2Bi3S6", "space_group": "C2/m", "property": "refractive index and optical absorption", "method": {"name": "r²SCAN by independent particles, moved to HSE06's gap, without excitons, local fields, phonons or spin–orbit coupling", "program": "dft", "known_error": "In our tests on 54 crystals with direct gaps over 1.2 eV, it missed the refractive index measured below the gap by 3% on average, while Abbe numbers were about a quarter too high, and absorption near the edge was often only half the measured."}, "notes": ["If p, d or f levels of Bi form a band edge, spin–orbit coupling mixes them, which can brighten a weak or forbidden transition, though not one that parity forbids, and can shrink the spread between polarisations.", "The onsets share the error of HSE06's gap. In our tests on 56 compounds of Tl, Pb or Bi, HSE06 without spin–orbit coupling missed the measured gap by 0.5 eV on average, and was usually too wide.", "Coordinates of k are in the reciprocal axes of the conventional cell.", "The remaining notes are on the crystal's structure and ground state.", "Without spin–orbit coupling, the gap in r²SCAN of a compound of Pb, Bi or Po can be far wider than the real one, as it is in PbTe and Bi₂Te₃.", "With spin–orbit coupling a gap in r²SCAN is usually too narrow, so it needn't be nearer the real one than the gap without."], "caution": "Some of these results are doubtful; see the notes after them.", "structure": {"cell": {"a": 17.369, "b": 4.048, "c": 8.467, "beta": 102.37}, "sites": [["K", "2a", 0, 0, 0], ["Li", "4i", 0.3362, 0, 0.712], ["Bi", "2c", 0, 0, 0.5], ["Bi", "4i", 0.3325, 0, 0.1711], ["S", "4i", 0.1697, 0, 0.6124], ["S", "4i", 0.178, 0, 0.102], ["S", "4i", 0.4844, 0, 0.7198]], "relaxed_in": "r²SCAN", "starting_structure": "a calculated one from the Alexandria database"}, "values": {"refractive_index_at_long_wavelengths": 2.82, "electronic_permittivity": 7.96, "refractive_index_at_589_nm": 3.16, "refractive_index_at_589_nm_by_polarisation": {"at 32° from a": 2.94, "at 45° from c": 3.24, "along b": 3.28}, "birefringence_at_long_wavelengths": 0.239, "birefringence_at_589_nm": 0.341, "abbe_number": null, "onset_of_direct_absorption_at_1_per_μm_eV": 2.5, "onset_above_band_gap_eV": 0.57, "onset_of_direct_absorption_at_10_per_μm_eV": 3.08, "direct_absorption_at_589_nm_per_μm": 0, "efficiency_of_an_ideal_solar_cell_0.5_μm_thick_by_direct_absorption_percent": 11.4}, "ground_state": {"method": "r²SCAN", "program": "dft", "energy_above_hull_meV_per_atom": 28, "magnetic_order": "none"}, "notes_on_the_results": {"notes": ["Every transition is moved up by 0.35 eV, which makes the least direct gap 2.17 eV, as in HSE06. The band gap in HSE06 is 1.93 eV, and without phonons nothing is absorbed between the two.", "The transition across r²SCAN's least direct gap, at the zone-boundary point k = (1, 0, −0.5), is weak: its Kane energy 2|p|²/m is 0.47 eV, as a mean over polarisations. The first transition at that point whose mean Kane energy is 1 eV or more lies 0.52 eV higher.", "Direct absorption that is under 1 per μm, but can still matter in a thick piece, begins at the least direct gap of 2.17 eV.", "Some polarisation reaches 1 per μm at 2.23 eV, and at 2.61 eV all of them do, a spread of 0.38 eV. The first polarisation lies at 21° from c and the last at 27° from a, 84° apart.", "Up to 9 eV, the mean ε₂, smoothed by 0.1 eV, has a peak of 18 at 4.4 eV.", "The mean index rises by 0.3468 from 656 to 486 nm, for an Abbe number of 6.2, which doesn't count, since the crystal absorbs at or near those wavelengths.", "Sunlight (AM1.5G) offers 16.1 mA/cm² above the band gap of 1.93 eV, of which a film 500 nm thick on a mirror, with no reflection at its front, absorbs 7.7 by direct transitions. With only the radiative loss of a perfect absorber with that gap, a film's efficiency would be 11.4%.", "Spin–orbit coupling, which is left out, narrows the least direct gap by 0.57 eV, and may move the onsets by as much. The absorption at 589 nm could then be much stronger. A solar cell's efficiency could be far from this one."]}, "run_times": {"this_property": ["HSE06 single point with band energies (12 atoms, 36 k-points, bands at 4 k-points): 34 s on 16 vCPUs (AMD EPYC).", "r²SCAN single point with independent-particle optics (12 atoms, 80 k-points, 40-point k-mesh for the optics, 102 bands, k·p interpolation between the k-points): 63 s on 4 vCPUs (Intel Xeon).", "r²SCAN single point with independent-particle optics (12 atoms, 80 k-points, 1 k-point for the optics, 22 empty bands): 31 s on 4 vCPUs (Intel Xeon).", "Together these used 15 vCPU-minutes."]}}